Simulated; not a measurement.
{"formula": "Ba4Zn4N", "space_group": "I4/mmm", "property": "orbital make-up of the electronic states", "method": {"name": "r²SCAN, with Löwdin's projections of the states", "program": "our DFT code", "known_error": "In our tests on 61 crystals, our DFT code and VASP agreed within 0.05 eV on a centre and 1 point on a share nine times in ten, but another choice of orbitals often changes a share by 10 to 60% of itself, and typically moves a centre by 0.1 eV, or by 0.3 for an early metal's d and 0.7 for a metal's p."}, "notes": ["Our DFT code projects the states on free atoms' orbitals, made orthogonal by Löwdin's method, and our own script averages over energy, so counts and shares are approximate.", "A shell's centre is the mean energy of the middle 80% of its filled states, over all its element's atoms, and its marks are the means around their 10% and 90% points. Its count includes its share of the bonds, so a formally empty shell has one too.", "What a shell has below the lowest energy that is counted, as in the 2s bands of N, O and F, is left out, so its count can be short.", "In our tests against measurement (in arXiv:1505.05245 and arXiv:2007.11150), r²SCAN put the d states of Zn and Cd 1.6 to 3.2 eV too high.", "Energies are from the Fermi level, and states are counted down to −12 eV, or −17 for Ba 5p and Zn 3d. A shell may have gaps between its marks, so its centre is a mean and needn't be a level. Weight in a distant band can pull a mark far out, and the centre too.", "Densities of states are of both spins, and are converged to about 5%, except beside narrow peaks and in dips. Those at the Fermi level are averaged over about 0.1 eV, so beside a steep edge they take in its tail.", "The rest of the states lies in shells that aren't named, such as most elements' outer s, or in no orbital, as between the atoms. Most metals' empty p shells aren't projected on, so their neighbours' counts and shares take in part of that weight.", "The empty d shell of Ba is projected on for the shares, and not for the counts.", "The d shell of Ba is wide enough to take in part of the neighbours' states, so its weight at the Fermi level can be too high.", "These states are calculated without spin–orbit coupling, which would split Ba 5p."], "structure": {"cell": {"a": 7.911, "c": 8.689}, "sites": [["Ba", "8h", 0.2486, 0.2486, 0], ["Zn", "4d", 0, 0.5, 0.25], ["Zn", "4e", 0, 0, 0.2249], ["N", "2a", 0, 0, 0]], "relaxed_in": "r²SCAN", "starting_structure": "a calculated one, made by putting other elements into a structure from the Materials Project or the Crystallography Open Database and relaxing it with the learned potential PET-OMat"}, "values": {"filled_shells": {"Ba 5p": {"electrons_per_atom": 6.0, "centre_eV": -13.91, "lower_mark_eV": -14.3, "upper_mark_eV": -13.4}, "Zn 3d": {"electrons_per_atom": 10.0, "centre_eV": -7.17, "lower_mark_eV": -7.3, "upper_mark_eV": -6.9}, "N 2p": {"electrons_per_atom": 4.9, "centre_eV": -2.54, "lower_mark_eV": -6.0, "upper_mark_eV": -0.9}}, "states_at_the_fermi_level_per_eV_per_atom": 0.74, "mean_states_per_eV_per_atom_in_ranges_from_the_fermi_level": {"−1.5 to 0 eV": 0.52, "−0.3 to 0 eV": 0.8, "0 to 0.3 eV": 0.67, "0 to 1.5 eV": 0.61}, "shares_at_the_fermi_level_percent": {"Ba 5d": 61, "N 2p": 3, "the rest": 36}, "states_at_the_fermi_level_per_eV_per_atom_of_its_element": {"Ba 5d": 1.02, "Zn 3d": 0.007, "N 2p": 0.18}}, "ground_state": {"method": "r²SCAN", "program": "our DFT code", "energy_above_hull_meV_per_atom": 79, "magnetic_order": "none"}, "notes_on_the_results": {"notes": ["Within 1.5 eV of the Fermi level the density of states, per eV and atom and averaged over about 0.1 eV, is highest (0.86) at +1.05 eV. It stays above half of that from −1.18 to +1.48 eV. Within 1.5 eV of the Fermi level it is lowest (0.024) at the lower end of that range."]}, "run_times": {"this_property": ["Our DFT code, r²SCAN single point with density of states, 2 runs (9 atoms, 7×7×7 k-mesh, 12×12×12 k-mesh for the density of states): 25 to 32 s each on 16 vCPUs (AMD EPYC).", "Of these, the runs added for the analysis of the shells (methods run: r²SCAN) used 8.5 vCPU-minutes.", "Of these, the runs added for the analysis of the Fermi level (methods run: r²SCAN) used 6.7 vCPU-minutes.", "A calculation may also rest on runs that weren't added for it."]}}